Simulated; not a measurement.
{"material": "amorphous SiO₂/largely crystalline HfO₂ with an oxide layer of 50% Y and 50% Zr", "family": "dipole layers between amorphous silica and largely crystalline hafnia", "design": {"dopant": "Y", "codopant": "Zr", "share": 50}, "added_cations_1e14_per_cm2": {"Y": 3.63, "Zr": 3.63}, "method": "Learned potentials made this structure. NEP89 quenched the two films, and PET-MAD relaxed them, and then, with every mass set to 25 u, melted the middle of the stack at 5000 K, held it at 3200 K for 4.5 ps, cooled it to 1400 K in 9 ps and then to 100 K, and relaxed it. r²SCAN at 500 eV (PAW, Γ point, dipole correction) then relaxed it for up to 12 steps, towards 0.12 eV/Å. Atoms tagged 0 stayed where the potentials put them, and those tagged 2 moved as one body. The undoped stacks' and crystalline oxides' values were calculated beforehand in the DFT code, with the same PAW files. A threshold shift is the vacuum step of a blank, which is the same stack with a layer of HfO₂, less this stack's.", "check_against_measurements": "This method missed its check: for six elements, differences between mean shifts were 0.32 V off, where 0.25 was allowed and predicting no change gives 0.44. That supports a large change's direction, and not its size. The other quantities are unchecked. Measured with Y alone, in other stacks: −0.14 V for 0.1 nm of its oxide, and −0.22 V for 0.7 nm (Zheng et al., IEEE Transactions on Electron Devices, 2022). No measured shift was compared for Zr.", "limits": "There is no silicon channel, gate metal or fixed charge, and the layer was put at the interface by hand. The potentials have no explicit long-range electrostatics. PET-MAD's energies favour large dipoles more than r²SCAN's do, so it probably exaggerates differences between layers. The slab's free faces can set its gap. The melt's height is fixed by an assumed volume for each oxide, which the added thickness mostly repeats.", "note": "This is one small glass. Its step scatters from glass to glass by 0.6 to 1.2 V, depending on the layer, so only the mean of many is a prediction. A state's shares are as the DFT code divides it among the atoms, and another division would give other shares.", "zero_of_the_shifts": "The blank only adds HfO₂ to HfO₂, which should shift nothing, yet its vacuum step lies 0.26 ± 0.05 V from that of the stack with no layer, for an unknown cause. So the zero of these shifts is unsure by about that much, and those from the blank were mostly more negative than the measured ones.", "threshold_shift_of_all_cells_V": {"mean": -0.286, "standard_error": 0.068, "cells": 128, "mean_from_the_stack_with_no_layer": -0.021}, "r2SCAN": {"vacuum_step_hafnia_less_silica_eV": -1.829, "slab_gap_eV": 3.216, "highest_filled_state_shares": {"O": 0.94, "Si": 0.04, "Hf": 0.0, "Y": 0.02, "Zr": 0.0}, "lowest_empty_state_shares": {"O": 0.33, "Si": 0.0, "Hf": 0.1, "Y": 0.0, "Zr": 0.56}, "threshold_shift_V": 0.539, "largest_force_left_eV_per_angstrom": 0.216, "dopants": {"Y": {"effective_coordination_number": 5.55, "oxygen_bond_angstrom": 2.268, "share_of_its_oxygens_on_Si": 0.72, "share_of_its_oxygens_on_Hf": 0.28}, "Zr": {"effective_coordination_number": 5.19, "oxygen_bond_angstrom": 2.091, "share_of_its_oxygens_on_Si": 0.43, "share_of_its_oxygens_on_Hf": 0.62}}, "Si_O_Si_bridges": 35, "oxygens_on_one_Si": 26, "O_O_bonds": 0}, "structure_from_the_learned_potentials": {"cell_angstrom": [10.5, 10.5, 29.0], "elements": "O Si O Si O O O Si Si Si Si O O O O O O O Si O O O O O O O O Si Si O O O Si Si Si Si O O O O O Si O Si Si O O Si O O O Si Si Si O O Si O O O O O O O O O O Si Si O O Si O O O Hf Hf O O O O Hf Hf O O Hf O O O Hf Hf O Hf O O O O O O Hf Hf Hf O Hf Hf O O O O O O O O O Hf Hf Hf O O O O Hf Hf O O O Hf O O Hf O Hf Hf O Hf O O O O Hf O O O O O Y Zr O Y O O Y Zr O Y O Zr O O O O Zr O O O O", "tags": "0001110010001000011100110010001011000011000011100001111111001111101111101221112211222212211111211122221112111111111222212222221111212121221222221111111111111111111111", "positions_angstrom": [[5.39, 8.342, 5.791], [2.246, 3.444, 5.875], [2.34, 6.485, 7.859], [3.693, 8.635, 11.0], [9.114, 9.586, 10.751], [4.678, 0.52, 13.692], [1.194, 2.421, 5.158], [0.856, 8.887, 6.374], [7.6, 4.79, 10.059], [4.861, 2.137, 6.49], [2.404, 6.354, 6.23], [0.125, 1.775, 7.483], [6.958, 0.294, 10.05], [1.341, 10.381, 5.936], [5.27, 7.155, 8.107], [6.27, 3.005, 6.502], [5.158, 4.375, 8.35], [3.042, 3.968, 9.707], [0.195, 2.474, 16.819], [5.988, 8.89, 18.001], [3.773, 2.955, 5.583], [7.704, 4.504, 8.386], [5.119, 8.337, 10.337], [2.982, 10.494, 15.724], [3.962, 6.274, 5.862], [1.108, 8.76, 7.971], [2.475, 7.996, 10.092], [6.443, 4.4, 7.354], [5.823, 9.786, 6.405], [7.312, 9.922, 5.816], [6.793, 1.37, 15.38], [1.628, 7.661, 5.635], [2.556, 4.234, 11.225], [8.39, 9.591, 12.232], [0.986, 2.712, 8.463], [5.941, 8.342, 8.963], [6.418, 5.698, 6.362], [5.719, 9.681, 8.034], [1.278, 1.894, 17.941], [1.671, 8.181, 14.261], [4.353, 1.982, 8.041], [0.433, 1.247, 5.979], [5.031, 0.62, 5.932], [8.786, 10.09, 6.369], [1.086, 1.886, 11.479], [1.069, 0.586, 12.446], [3.512, 7.946, 12.481], [1.553, 7.498, 8.873], [9.752, 8.802, 6.106], [9.444, 0.815, 5.517], [1.853, 4.984, 5.54], [0.088, 5.429, 16.976], [0.06, 5.266, 9.916], [7.64, 0.547, 19.1], [10.253, 2.658, 12.042], [2.344, 2.824, 11.975], [6.933, 2.894, 14.836], [5.081, 2.835, 10.617], [0.121, 3.906, 9.11], [8.699, 10.322, 7.984], [7.532, 8.304, 9.183], [6.342, 5.688, 10.499], [3.544, 5.124, 12.151], [0.232, 6.711, 9.286], [1.251, 1.799, 9.836], [2.088, 3.343, 7.474], [1.142, 5.064, 11.112], [8.1, 9.847, 9.45], [4.411, 3.204, 9.177], [9.078, 5.408, 10.544], [7.84, 0.579, 12.626], [5.295, 6.881, 6.505], [6.432, 5.803, 17.998], [7.838, 0.506, 23.838], [7.509, 9.256, 22.025], [5.086, 5.944, 19.707], [6.885, 7.548, 14.126], [0.864, 7.532, 20.215], [10.278, 0.511, 23.787], [4.981, 9.263, 21.829], [3.465, 8.93, 18.041], [2.655, 6.493, 13.691], [1.147, 4.006, 22.314], [2.587, 4.005, 23.84], [5.028, 7.511, 23.787], [8.983, 5.756, 23.414], [8.748, 4.124, 19.919], [7.837, 4.006, 23.842], [2.26, 2.256, 22.026], [10.445, 2.269, 19.733], [7.553, 7.767, 17.814], [9.51, 9.298, 13.438], [7.623, 3.959, 18.31], [4.599, 0.986, 17.404], [2.588, 0.505, 23.84], [8.068, 7.751, 15.892], [7.145, 8.591, 12.467], [0.862, 0.505, 20.204], [7.51, 2.258, 22.026], [3.732, 5.756, 23.415], [3.733, 9.255, 23.414], [6.397, 4.008, 22.315], [5.871, 5.968, 13.55], [10.036, 5.714, 19.78], [10.121, 9.344, 19.656], [2.26, 9.256, 22.025], [4.285, 3.508, 17.931], [6.222, 7.501, 20.166], [0.845, 4.011, 20.213], [3.68, 0.526, 19.614], [0.237, 6.749, 16.13], [8.912, 0.849, 20.031], [6.012, 4.021, 19.927], [3.802, 6.11, 18.093], [4.958, 2.028, 19.12], [1.146, 0.506, 22.314], [8.983, 2.257, 23.415], [10.278, 4.012, 23.784], [10.232, 2.263, 21.83], [9.008, 7.486, 19.299], [7.838, 7.506, 23.839], [1.147, 7.506, 22.312], [8.983, 9.256, 23.414], [2.587, 7.505, 23.838], [10.231, 9.266, 21.828], [10.231, 5.765, 21.828], [4.805, 9.184, 19.616], [6.996, 1.928, 18.425], [0.753, 5.874, 13.545], [2.25, 7.471, 18.675], [2.26, 5.755, 22.025], [2.616, 0.214, 17.656], [6.397, 7.506, 22.314], [6.296, 0.272, 20.04], [6.396, 0.506, 22.313], [8.359, 9.768, 18.346], [7.51, 5.756, 22.028], [10.278, 7.511, 23.785], [3.631, 7.508, 20.137], [3.732, 2.255, 23.416], [4.982, 2.262, 21.831], [5.027, 4.01, 23.786], [5.028, 0.508, 23.786], [4.981, 5.765, 21.83], [0.999, 5.798, 18.294], [2.73, 10.022, 13.457], [4.725, 4.944, 16.68], [0.53, 4.016, 16.323], [9.629, 1.23, 13.715], [9.1, 5.338, 17.671], [9.421, 2.645, 17.864], [5.739, 0.948, 11.701], [5.183, 0.095, 15.542], [8.674, 6.475, 13.599], [9.38, 4.561, 12.773], [6.558, 3.915, 16.123], [10.202, 7.515, 14.39], [3.507, 5.596, 15.252], [7.536, 3.758, 11.367], [5.942, 3.14, 13.544], [8.468, 3.182, 14.297], [5.674, 4.606, 12.128], [0.08, 1.465, 15.617], [0.992, 9.207, 18.202], [5.582, 8.708, 15.088], [3.677, 10.214, 11.329]]}, "structure_after_r2SCAN": {"cell_angstrom": [10.5, 10.5, 29.0], "elements": "O Si O Si O O O Si Si Si Si O O O O O O O Si O O O O O O O O Si Si O O O Si Si Si Si O O O O O Si O Si Si O O Si O O O Si Si Si O O Si O O O O O O O O O O Si Si O O Si O O O Hf Hf O O O O Hf Hf O O Hf O O O Hf Hf O Hf O O O O O O Hf Hf Hf O Hf Hf O O O O O O O O O Hf Hf Hf O O O O Hf Hf O O O Hf O O Hf O Hf Hf O Hf O O O O Hf O O O O O Y Zr O Y O O Y Zr O Y O Zr O O O O Zr O O O O", "tags": "0001110010001000011100110010001011000011000011100001111111001111101111101221112211222212211111211122221112111111111222212222221111212121221222221111111111111111111111", "positions_angstrom": [[5.39, 8.342, 5.791], [2.246, 3.444, 5.875], [2.34, 6.485, 7.859], [3.709, 8.626, 10.98], [9.138, 9.494, 10.657], [4.889, 0.226, 13.63], [1.194, 2.421, 5.158], [0.856, 8.887, 6.374], [7.639, 4.758, 10.06], [4.861, 2.137, 6.49], [2.404, 6.354, 6.23], [0.125, 1.775, 7.483], [6.953, 0.188, 10.027], [1.341, 10.381, 5.936], [5.27, 7.155, 8.107], [6.27, 3.005, 6.502], [5.158, 4.375, 8.35], [3.057, 3.94, 9.671], [0.625, 2.484, 16.215], [6.458, 9.14, 17.437], [3.773, 2.955, 5.583], [7.704, 4.504, 8.386], [5.14, 8.341, 10.331], [3.223, 10.465, 15.623], [3.962, 6.274, 5.862], [1.108, 8.76, 7.971], [2.476, 7.974, 10.1], [6.443, 4.4, 7.354], [5.823, 9.786, 6.405], [7.312, 9.922, 5.816], [7.03, 1.076, 15.208], [1.628, 7.661, 5.635], [2.6, 4.197, 11.187], [8.351, 9.458, 12.098], [0.986, 2.712, 8.463], [5.941, 8.342, 8.963], [6.418, 5.698, 6.362], [5.719, 9.681, 8.034], [1.717, 2.076, 17.392], [1.64, 8.211, 13.929], [4.353, 1.982, 8.041], [0.433, 1.247, 5.979], [5.031, 0.62, 5.932], [8.786, 10.09, 6.369], [1.166, 1.806, 11.373], [1.14, 0.48, 12.275], [3.659, 7.879, 12.43], [1.553, 7.498, 8.873], [9.752, 8.802, 6.106], [9.444, 0.815, 5.517], [1.853, 4.984, 5.54], [0.624, 5.393, 16.451], [0.086, 5.272, 9.898], [8.158, 0.522, 18.552], [10.291, 2.533, 11.854], [2.366, 2.788, 11.938], [7.11, 2.588, 14.655], [5.092, 2.832, 10.615], [0.121, 3.906, 9.11], [8.699, 10.322, 7.984], [7.537, 8.247, 9.115], [6.386, 5.635, 10.6], [3.626, 5.06, 12.093], [0.222, 6.723, 9.283], [1.36, 1.765, 9.751], [2.088, 3.343, 7.474], [1.203, 5.049, 11.055], [8.108, 9.783, 9.399], [4.426, 3.192, 9.165], [9.109, 5.375, 10.545], [7.821, 0.435, 12.514], [5.295, 6.881, 6.505], [6.988, 5.773, 17.457], [8.452, 0.465, 23.22], [8.124, 9.215, 21.406], [5.543, 5.788, 19.025], [6.964, 7.339, 13.987], [1.426, 7.475, 19.598], [10.893, 0.47, 23.169], [5.596, 9.221, 21.21], [3.942, 9.065, 17.638], [2.632, 6.489, 13.514], [1.762, 3.965, 21.695], [3.202, 3.964, 23.221], [5.643, 7.469, 23.168], [9.598, 5.715, 22.795], [9.403, 3.994, 19.359], [8.452, 3.965, 23.224], [2.875, 2.215, 21.407], [10.908, 2.326, 19.122], [7.908, 7.779, 17.496], [9.52, 9.209, 13.249], [8.124, 3.932, 17.768], [4.828, 1.308, 17.064], [3.202, 0.464, 23.221], [8.389, 7.687, 15.541], [7.16, 8.4, 12.333], [1.491, 0.499, 19.485], [8.124, 2.216, 21.408], [4.347, 5.714, 22.796], [4.348, 9.213, 22.795], [7.012, 3.966, 21.696], [5.943, 5.603, 13.851], [10.627, 5.657, 19.191], [10.611, 9.291, 19.071], [2.874, 9.215, 21.407], [4.847, 3.936, 17.911], [6.752, 7.465, 19.452], [1.455, 3.974, 19.624], [4.253, 0.537, 19.295], [0.674, 6.816, 15.785], [9.475, 0.799, 19.45], [6.748, 4.017, 19.479], [4.452, 6.378, 17.31], [5.487, 2.126, 18.76], [1.761, 0.465, 21.696], [9.598, 2.215, 22.797], [10.893, 3.97, 23.165], [10.847, 2.222, 21.211], [9.52, 7.45, 18.79], [8.453, 7.465, 23.22], [1.762, 7.465, 21.693], [9.598, 9.215, 22.796], [3.202, 7.463, 23.219], [10.846, 9.224, 21.209], [10.846, 5.724, 21.21], [5.318, 9.161, 19.113], [7.471, 1.908, 17.962], [0.763, 5.821, 13.357], [2.787, 7.472, 18.037], [2.874, 5.713, 21.406], [2.927, 0.341, 17.59], [7.012, 7.465, 21.695], [6.866, 0.224, 19.538], [7.011, 0.464, 21.694], [8.864, 9.72, 17.815], [8.125, 5.714, 21.409], [10.893, 7.47, 23.166], [4.15, 7.378, 19.529], [4.347, 2.214, 22.797], [5.597, 2.221, 21.212], [5.642, 3.969, 23.168], [5.643, 0.466, 23.167], [5.596, 5.724, 21.211], [1.622, 5.675, 17.724], [2.782, 10.053, 13.461], [5.073, 4.979, 16.042], [0.905, 4.011, 15.656], [9.717, 1.04, 13.468], [9.664, 5.263, 17.194], [9.826, 2.593, 17.225], [5.752, 0.866, 11.675], [5.365, -0.158, 15.5], [8.708, 6.308, 13.39], [9.506, 4.415, 12.7], [6.825, 3.668, 15.891], [10.197, 7.472, 14.16], [3.484, 5.487, 15.0], [7.585, 3.653, 11.297], [6.045, 2.858, 13.418], [8.622, 2.946, 14.12], [5.739, 4.434, 12.12], [0.594, 1.398, 15.08], [1.454, 9.161, 17.638], [5.675, 8.392, 14.998], [3.67, 10.205, 11.293]]}, "run_times": ["melt and quench of 2 cells with the learned potential PET-MAD, 64 runs (166 atoms): 2,063 to 6,118 s each on 4 vCPUs (AMD EPYC, Intel Xeon).", "r²SCAN relaxation, 128 runs (166 atoms): 125 to 1,102 s each on 16 vCPUs (AMD EPYC, Intel Xeon).", "HSE06 single point, 4 runs (166 atoms): 423 to 1,475 s each on 16 vCPUs (AMD EPYC, Intel Xeon)."]}